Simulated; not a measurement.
{"formula": "InSe3", "space_group": "P1", "property": "dielectric response", "method": {"name": "r²SCAN perturbation theory for the field, and r²SCAN+rVV10 finite displacements for the vibrations, at 0 K", "program": "dft", "known_error": "In our tests against measurements, in r²SCAN, electronic permittivities of main-group and closed-shell compounds were typically 4% too high (65 crystals), and static ones under 20 were 4% off (85, mostly measured at room temperature)."}, "notes": ["In our tests on crystals that have gaps under 1.5 eV and no Pb or Bi, the electronic permittivity was up to 40% off.", "The indices and the reflectance, at normal incidence, hold well below the gap and above the vibrations, and the polarisability is by Clausius and Mossotti's relation. A single permittivity is a mean over directions, and the single index and the reflectance follow from the mean electronic permittivity. The principal indices are listed lowest first, and the birefringence is their spread.", "Tensors have x along a and y in the plane of a and b, and a Born tensor is that of the atom at its site's listed position, with a row for each direction of the field. An element's sites are numbered in the structure's order.", "The listed frequencies are harmonic, at Γ and transverse, with each degenerate set given once. Stability away from Γ wasn't calculated.", "The static permittivity is for a cell that keeps its shape, so it leaves out any part from a piezoelectric strain."], "caution": "Some of these results are doubtful; see the notes after them.", "values": {"static_permittivity": 12.1, "electronic_permittivity": 8.09, "ionic_permittivity": 4.04, "refractive_index": 2.85, "principal_refractive_indices": [2.655, 2.785, 3.079], "birefringence": 0.424, "reflectance_below_the_gap": 0.23, "electronic_polarisability_Å3_per_formula_unit": 19.4, "static_permittivity_tensor": [[14.8, 0.65, 0.8], [0.65, 9.47, 1.01], [0.8, 1.01, 12.1]], "electronic_permittivity_tensor": [[7.23, 0.3, -0.07], [0.3, 7.71, 0.48], [-0.07, 0.48, 9.35]], "born_charges_e": [{"site": "In1", "mean": 2.68, "tensor": [[2.72, -0.03, -0.07], [0.07, 1.87, 0.43], [0.06, 0.15, 3.46]]}, {"site": "In2", "mean": 2.7, "tensor": [[3.24, 0.01, 0.1], [0.07, 1.74, 0.21], [-0.14, -0.48, 3.11]]}, {"site": "Se1", "mean": -1.75, "tensor": [[-2.36, -0.01, 0.07], [0.09, -0.83, -0.09], [-0.03, 0.36, -2.04]]}, {"site": "Se2", "mean": -1.31, "tensor": [[-1.38, 0.4, -0.04], [0.25, -0.75, -0.6], [-0.03, -0.53, -1.81]]}, {"site": "Se3", "mean": -1.64, "tensor": [[-1.49, -0.36, 0.06], [-0.29, -1.67, 0.25], [0.29, 0.42, -1.77]]}, {"site": "Se4", "mean": -0.4, "tensor": [[-0.54, -0.01, -0.35], [-0.2, -1.05, 0.39], [-0.59, 0.52, 0.39]]}, {"site": "Se5", "mean": -1.05, "tensor": [[-1.81, -0.02, 0.21], [0.02, -0.59, -0.75], [0.46, -0.69, -0.77]]}, {"site": "Se6", "mean": 0.77, "tensor": [[1.6, 0.01, 0.01], [-0.02, 1.28, 0.15], [-0.02, 0.25, -0.57]]}], "infrared_active_frequencies_cm-1": [36, 38, 46, 55, 58, 81, 89, 95, 109, 119, 157, 164, 169, 173, 202, 209, 219, 223, 228, 237, 251], "permittivity_that_each_adds": [0.41, 1.19, 0.02, 0.31, 0.06, 0.18, 0.06, 0.02, 0.05, 0.3, 0.23, 0.19, 0.06, 0.26, 0.06, 0.31, 0.17, 0.03, 0.04, 0.09, 0.01], "other_optical_frequencies_cm-1": [], "highest_polar_longitudinal_frequency_cm-1": 251}, "structure": {"cell": {"a": 4.08, "b": 6.962, "c": 8.953, "alpha": 69.69, "beta": 78.94, "gamma": 77.81}, "sites": [["In", "1a", 0, 0, 0], ["In", "1a", 0.4384, 0.7102, 0.3878], ["Se", "1a", 0.03, 0.6368, 0.2178], ["Se", "1a", 0.0359, 0.0206, 0.7051], ["Se", "1a", 0.2864, 0.4695, 0.6763], ["Se", "1a", 0.3289, 0.1021, 0.3473], ["Se", "1a", 0.3964, 0.2156, 0.0603], ["Se", "1a", 0.8138, 0.7211, 0.724]], "relaxed_in": "r²SCAN+rVV10", "starting_structure": "a calculated one from the Alexandria database"}, "ground_state": {"method": "r²SCAN+rVV10", "program": "dft", "energy_above_hull_meV_per_atom": 63, "magnetic_order": "none"}, "notes_on_the_results": {"notes": ["Light that passes straight through the layers has indices of 2.686 and 3.078, which differ by 0.392. The least direct gap is only 0.98 eV in r²SCAN+rVV10, whose gaps are usually too narrow, so the electronic permittivity and the figures that grow with it may be too large. In our tests r²SCAN's ε∞ was 7% above measurement in GaAs, but 29% in Cu₂O, whose band edge has d states.", "For a field straight across the layers the static permittivity is 9.13. Of the 4.04 that the ions add to the mean permittivity, 1.19 comes from the vibration at 38 cm⁻¹ (kinetic energy 72% Se and 28% In) and 0.41 from that at 36 cm⁻¹ (82% Se and 18% In). The polar vibrations' mean frequency, weighted by what each adds and taken over inverse squares, is 55 cm⁻¹.", "The lowest optical vibration's kinetic energy is 82% Se and 18% In, and the highest one's 91% Se.", "The remaining notes are on the crystal's structure and ground state.", "At its size, the gap in r²SCAN+rVV10 is typically 20 to 40% too narrow, by our tests, and can be under half the real one."]}, "run_times": {"this_property": ["r²SCAN+rVV10 finite-difference Γ-point phonons with their ground state (8 atoms, 112 k-points): 4.8 min on 16 vCPUs (Intel Xeon).", "r²SCAN DFPT permittivity and Born charges with their ground state (8 atoms, 112 k-points, further k-points of its own for the field's response): 7 s on one H100 GPU.", "Together these used 77 vCPU-minutes and 7 s of an H100."]}}